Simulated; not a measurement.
{"material": "amorphous SiO₂/largely crystalline HfO₂ with an oxide layer of 75% In and 25% La", "family": "dipole layers between amorphous silica and largely crystalline hafnia", "design": {"dopant": "La", "codopant": "In", "share": 75}, "added_cations_1e14_per_cm2": {"In": 5.44, "La": 1.81}, "method": "Learned potentials made this structure. NEP89 quenched the two films, and PET-MAD relaxed them, and then, with every mass set to 25 u, melted the middle of the stack at 5000 K, held it at 3200 K for 4.5 ps, cooled it to 1400 K in 9 ps and then to 100 K, and relaxed it. r²SCAN at 500 eV (PAW, Γ point, dipole correction) then relaxed it for up to 12 steps, towards 0.12 eV/Å. Atoms tagged 0 stayed where the potentials put them, and those tagged 2 moved as one body. The undoped stacks' and crystalline oxides' values were calculated beforehand in the DFT code, with the same PAW files. A threshold shift is the vacuum step of a blank, which is the same stack with a layer of HfO₂, less this stack's.", "check_against_measurements": "This method missed its check: for six elements, differences between mean shifts were 0.32 V off, where 0.25 was allowed and predicting no change gives 0.44. That supports a large change's direction, and not its size. The other quantities are unchecked. No measured shift was compared for In.", "limits": "There is no silicon channel, gate metal or fixed charge, and the layer was put at the interface by hand. The potentials have no explicit long-range electrostatics. PET-MAD's energies favour large dipoles more than r²SCAN's do, so it probably exaggerates differences between layers. The slab's free faces can set its gap. The melt's height is fixed by an assumed volume for each oxide, which the added thickness mostly repeats.", "note": "This is one small glass. Its step scatters from glass to glass by 0.6 to 1.2 V, depending on the layer, so only the mean of many is a prediction. A state's shares are as the DFT code divides it among the atoms, and another division would give other shares.", "zero_of_the_shifts": "The blank only adds HfO₂ to HfO₂, which should shift nothing, yet its vacuum step lies 0.26 ± 0.05 V from that of the stack with no layer, for an unknown cause. So the zero of these shifts is unsure by about that much, and those from the blank were mostly more negative than the measured ones. This layer's mean shift is negative from the blank and positive from the stack with no layer, so the calculation doesn't show which way it moves a threshold.", "threshold_shift_of_all_cells_V": {"mean": -0.252, "standard_error": 0.069, "cells": 127, "mean_from_the_stack_with_no_layer": 0.016}, "r2SCAN": {"vacuum_step_hafnia_less_silica_eV": -0.682, "slab_gap_eV": 3.292, "highest_filled_state_shares": {"Si": 0.0, "O": 0.94, "Hf": 0.02, "La": 0.02, "In": 0.02}, "lowest_empty_state_shares": {"Si": 0.04, "O": 0.58, "Hf": 0.04, "La": 0.02, "In": 0.33}, "threshold_shift_V": -0.714, "largest_force_left_eV_per_angstrom": 0.608, "dopants": {"In": {"effective_coordination_number": 4.91, "oxygen_bond_angstrom": 2.134, "share_of_its_oxygens_on_Si": 0.25, "share_of_its_oxygens_on_Hf": 0.6}, "La": {"effective_coordination_number": 5.11, "oxygen_bond_angstrom": 2.413, "share_of_its_oxygens_on_Si": 0.27, "share_of_its_oxygens_on_Hf": 0.64}}, "Si_O_Si_bridges": 45, "oxygens_on_one_Si": 6, "O_O_bonds": 0}, "structure_from_the_learned_potentials": {"cell_angstrom": [10.5, 10.5, 29.0], "elements": "Si O O Si O O O O O O O O O O Si O O O O Si O Si O Si O O O Si O O Si O Si Si O O O O O Si O O Si Si Si Si Si O O O O O O Si Si O O O Si Si Si Si O O O O O O Si Si O O O O Hf O O Hf Hf O O Hf O O O O O Hf Hf O O Hf Hf O O Hf O O O O O Hf O O O Hf Hf Hf O O Hf O O O Hf O O O O O O O O Hf O Hf Hf Hf Hf O O O O O O O O Hf Hf Hf Hf O O O O La In O O La O In In In O In O O O O O O O In", "tags": "10011111001101001000000010101101100110010001010000011001001111001111100122122122222111111222112121112121222112121222112211221121211122121222111111111111111111111111", "positions_angstrom": [[5.874, 5.646, 9.794], [6.033, 1.217, 6.253], [3.886, 8.082, 8.569], [4.348, 4.828, 12.26], [1.754, 1.45, 12.546], [0.772, 6.216, 11.812], [10.026, 0.312, 9.95], [6.873, 4.47, 10.271], [4.447, 2.524, 7.98], [1.002, 2.716, 5.216], [3.56, 3.419, 12.051], [7.834, 2.326, 11.597], [8.086, 0.843, 7.939], [1.479, 7.832, 9.699], [3.244, 1.565, 8.509], [6.092, 9.52, 7.785], [1.114, 3.612, 11.237], [9.304, 9.105, 7.988], [6.905, 5.936, 5.982], [1.547, 9.244, 5.82], [5.449, 5.414, 8.232], [9.769, 4.477, 8.449], [0.288, 3.91, 7.348], [2.596, 6.413, 5.943], [7.279, 8.616, 12.187], [10.462, 9.365, 5.541], [8.075, 9.548, 10.147], [6.982, 0.121, 6.955], [3.337, 5.859, 13.118], [4.594, 5.545, 10.786], [2.14, 1.703, 5.831], [9.19, 4.572, 11.618], [3.311, 7.525, 13.26], [4.805, 9.402, 8.756], [7.857, 9.764, 5.887], [8.97, 3.334, 9.312], [2.344, 8.208, 12.141], [8.753, 5.523, 7.758], [1.642, 5.239, 5.345], [2.308, 2.533, 11.494], [5.622, 3.816, 6.08], [9.032, 7.354, 5.924], [8.516, 5.862, 6.194], [8.175, 1.481, 12.964], [4.952, 2.414, 6.429], [9.442, 9.882, 11.206], [9.152, 8.893, 6.352], [4.192, 6.049, 5.923], [2.104, 0.169, 5.279], [2.278, 7.878, 5.238], [9.487, 4.816, 5.334], [2.778, 1.901, 10.028], [10.29, 8.592, 11.51], [5.515, 5.344, 6.596], [2.284, 7.912, 8.32], [5.437, 9.422, 10.254], [2.138, 6.531, 7.498], [2.01, 1.713, 7.467], [8.912, 10.346, 8.883], [1.122, 7.695, 11.262], [0.196, 4.903, 11.086], [8.177, 3.656, 10.728], [3.814, 0.082, 8.347], [1.738, 9.137, 7.423], [0.121, 5.32, 9.524], [9.189, 0.257, 12.49], [6.623, 7.11, 9.978], [6.897, 0.807, 13.691], [6.725, 8.544, 10.725], [0.465, 4.179, 5.758], [3.65, 2.209, 5.481], [4.734, 8.158, 13.073], [7.406, 10.202, 23.718], [2.158, 3.191, 23.735], [7.672, 8.449, 19.673], [2.158, 10.196, 23.723], [4.602, 6.688, 23.784], [2.371, 8.564, 19.604], [6.031, 3.191, 22.243], [9.846, 3.195, 23.781], [7.406, 3.198, 23.711], [0.786, 10.196, 22.251], [9.847, 6.698, 23.775], [1.236, 3.2, 20.118], [0.977, 1.47, 18.103], [8.822, 10.202, 19.415], [4.046, 4.721, 18.733], [5.33, 3.261, 17.878], [7.69, 5.012, 19.619], [2.158, 6.698, 23.733], [4.602, 3.186, 23.779], [0.788, 3.197, 22.26], [2.386, 5.077, 19.699], [8.88, 3.247, 19.993], [10.171, 4.946, 21.966], [2.07, 8.852, 16.286], [2.194, 8.444, 21.771], [1.087, 10.197, 20.226], [6.425, 10.183, 20.172], [3.588, 10.171, 19.567], [7.442, 8.445, 21.766], [10.332, 6.626, 18.214], [10.169, 8.447, 21.96], [0.998, 6.722, 19.928], [2.197, 4.948, 21.778], [8.7, 8.446, 23.348], [3.45, 1.438, 23.356], [7.554, 1.412, 19.595], [3.503, 8.212, 17.781], [7.444, 4.954, 21.762], [2.299, 1.273, 19.712], [4.601, 10.188, 23.782], [8.803, 6.718, 19.839], [9.847, 10.196, 23.774], [8.697, 1.446, 23.345], [7.441, 1.447, 21.76], [4.058, 3.466, 16.253], [6.263, 6.668, 20.118], [10.17, 1.449, 21.961], [4.914, 1.439, 21.96], [3.496, 6.835, 19.883], [4.566, 6.166, 16.385], [4.92, 4.942, 21.968], [3.45, 8.438, 23.357], [6.721, 3.169, 16.273], [4.914, 6.616, 18.366], [8.698, 4.946, 23.348], [9.998, 10.414, 17.74], [6.032, 10.192, 22.249], [6.052, 9.949, 15.868], [6.209, 1.264, 18.009], [1.357, 2.985, 15.424], [2.194, 1.451, 21.772], [4.918, 8.44, 21.966], [6.296, 3.179, 19.93], [7.408, 6.697, 23.727], [1.239, 4.776, 18.063], [0.788, 6.697, 22.256], [6.037, 6.692, 22.254], [3.453, 4.939, 23.362], [10.243, 3.234, 18.555], [3.366, 10.478, 16.473], [2.65, 7.732, 14.715], [0.965, 6.956, 16.568], [9.194, 4.938, 18.02], [2.486, 5.242, 15.76], [0.54, 1.475, 14.244], [6.446, 5.141, 18.001], [8.946, 1.782, 17.926], [6.345, 5.226, 15.2], [8.719, 10.324, 16.207], [6.252, 9.169, 13.894], [7.267, 1.276, 15.887], [7.605, 8.542, 16.42], [5.66, 4.643, 13.13], [4.917, 10.05, 17.846], [1.024, 8.996, 18.078], [9.051, 8.214, 17.842], [3.638, 2.13, 18.515], [7.173, 7.415, 14.846], [0.835, 10.372, 15.664], [9.064, 2.2, 14.105], [6.28, 8.32, 18.128], [2.68, 1.896, 16.553]]}, "structure_after_r2SCAN": {"cell_angstrom": [10.5, 10.5, 29.0], "elements": "Si O O Si O O O O O O O O O O Si O O O O Si O Si O Si O O O Si O O Si O Si Si O O O O O Si O O Si Si Si Si Si O O O O O O Si Si O O O Si Si Si Si O O O O O O Si Si O O O O Hf O O Hf Hf O O Hf O O O O O Hf Hf O O Hf Hf O O Hf O O O O O Hf O O O Hf Hf Hf O O Hf O O O Hf O O O O O O O O Hf O Hf Hf Hf Hf O O O O O O O O Hf Hf Hf Hf O O O O La In O O La O In In In O In O O O O O O O In", "tags": "10011111001101001000000010101101100110010001010000011001001111001111100122122122222111111222112121112121222112121222112211221121211122121222111111111111111111111111", "positions_angstrom": [[5.86, 5.624, 9.789], [6.033, 1.217, 6.253], [3.886, 8.082, 8.569], [4.377, 4.895, 12.212], [1.883, 1.47, 12.556], [0.894, 6.217, 11.776], [9.807, 0.178, 10.128], [6.879, 4.472, 10.266], [4.447, 2.524, 7.98], [1.002, 2.716, 5.216], [3.52, 3.527, 12.098], [7.94, 2.355, 11.562], [8.086, 0.843, 7.939], [1.458, 7.865, 9.687], [3.244, 1.565, 8.509], [6.092, 9.52, 7.785], [1.082, 3.587, 11.25], [9.304, 9.105, 7.988], [6.905, 5.936, 5.982], [1.547, 9.244, 5.82], [5.449, 5.414, 8.232], [9.769, 4.477, 8.449], [0.288, 3.91, 7.348], [2.596, 6.413, 5.943], [7.558, 8.806, 12.076], [10.462, 9.365, 5.541], [7.888, 9.409, 9.978], [6.982, 0.121, 6.955], [3.503, 6.072, 13.037], [4.532, 5.509, 10.697], [2.14, 1.703, 5.831], [9.209, 4.658, 11.577], [3.58, 7.74, 13.016], [4.805, 9.402, 8.756], [7.857, 9.764, 5.887], [8.977, 3.343, 9.298], [2.395, 8.31, 12.059], [8.753, 5.523, 7.758], [1.642, 5.239, 5.345], [2.338, 2.575, 11.489], [5.622, 3.816, 6.08], [9.032, 7.354, 5.924], [8.516, 5.862, 6.194], [8.325, 1.516, 12.909], [4.952, 2.414, 6.429], [9.086, 9.641, 11.352], [9.152, 8.893, 6.352], [4.192, 6.049, 5.923], [2.104, 0.169, 5.279], [2.278, 7.878, 5.238], [9.487, 4.816, 5.334], [2.817, 1.951, 10.029], [10.197, 8.481, 11.529], [5.515, 5.344, 6.596], [2.284, 7.912, 8.32], [5.366, 9.465, 10.275], [2.138, 6.531, 7.498], [2.01, 1.713, 7.467], [8.843, 10.298, 8.926], [1.112, 7.745, 11.257], [0.24, 4.931, 11.07], [8.212, 3.694, 10.71], [3.814, 0.082, 8.347], [1.738, 9.137, 7.423], [0.153, 5.315, 9.503], [9.264, 0.235, 12.547], [6.55, 7.09, 10.086], [6.987, 0.936, 13.606], [6.623, 8.553, 10.751], [0.465, 4.179, 5.758], [3.65, 2.209, 5.481], [5.054, 8.273, 12.607], [7.944, 10.474, 23.551], [2.696, 3.462, 23.568], [8.15, 8.71, 19.498], [2.696, 10.467, 23.556], [5.139, 6.959, 23.617], [2.835, 8.813, 19.455], [6.568, 3.463, 22.077], [10.383, 3.466, 23.614], [7.943, 3.47, 23.544], [1.323, 10.468, 22.084], [10.385, 6.97, 23.608], [1.745, 3.474, 19.931], [1.464, 1.708, 17.946], [9.316, 10.434, 19.229], [4.556, 4.952, 18.659], [5.785, 3.506, 17.769], [8.196, 5.285, 19.429], [2.696, 6.97, 23.567], [5.139, 3.457, 23.612], [1.325, 3.469, 22.093], [2.868, 5.348, 19.545], [9.397, 3.508, 19.802], [10.708, 5.217, 21.799], [2.516, 9.073, 16.166], [2.732, 8.715, 21.604], [1.593, 10.464, 20.058], [6.932, 10.454, 20.0], [4.065, 10.418, 19.424], [7.98, 8.717, 21.599], [10.818, 6.931, 18.048], [10.706, 8.719, 21.793], [1.497, 6.984, 19.772], [2.735, 5.22, 21.611], [9.238, 8.718, 23.181], [3.988, 1.71, 23.19], [8.08, 1.656, 19.422], [3.928, 8.464, 17.631], [7.982, 5.225, 21.595], [2.784, 1.531, 19.553], [5.139, 10.46, 23.615], [9.322, 7.004, 19.65], [10.385, 10.468, 23.607], [9.235, 1.718, 23.178], [7.979, 1.718, 21.593], [4.448, 3.734, 16.118], [6.785, 6.92, 19.95], [10.707, 1.721, 21.794], [5.452, 1.711, 21.793], [3.994, 7.099, 19.728], [4.929, 6.39, 16.267], [5.457, 5.214, 21.802], [3.988, 8.709, 23.19], [7.105, 3.411, 16.123], [5.385, 6.868, 18.22], [9.235, 5.217, 23.182], [10.446, 10.648, 17.511], [6.569, 10.463, 22.082], [6.365, 10.13, 15.778], [6.704, 1.506, 17.851], [1.622, 3.17, 15.351], [2.732, 1.722, 21.605], [5.455, 8.711, 21.799], [6.82, 3.44, 19.734], [7.945, 6.969, 23.56], [1.743, 5.077, 17.879], [1.326, 6.968, 22.09], [6.574, 6.964, 22.087], [3.991, 5.211, 23.195], [10.74, 3.496, 18.361], [3.747, 10.736, 16.355], [3.268, 8.17, 14.535], [1.395, 7.212, 16.307], [9.695, 5.216, 17.859], [2.833, 5.455, 15.626], [0.715, 1.63, 14.249], [6.921, 5.414, 17.816], [9.446, 2.027, 17.739], [6.613, 5.387, 15.03], [9.05, 10.56, 16.054], [6.349, 9.339, 13.839], [7.599, 1.495, 15.745], [7.984, 8.756, 16.232], [5.719, 4.733, 13.031], [5.346, 10.329, 17.729], [1.418, 9.146, 17.96], [9.471, 8.442, 17.601], [4.148, 2.343, 18.35], [7.367, 7.645, 14.681], [1.153, 10.54, 15.628], [9.208, 2.287, 14.038], [6.717, 8.572, 17.987], [3.097, 2.155, 16.394]]}, "run_times": ["melt and quench of 2 cells with the learned potential PET-MAD, 64 runs (164 atoms): 2,007 to 5,425 s each on 4 vCPUs (AMD EPYC, Intel Xeon).", "r²SCAN relaxation, 127 runs (164 atoms): 134 to 1,088 s each on 16 vCPUs (AMD EPYC, Intel Xeon).", "HSE06 single point, 4 runs (164 atoms): 428 to 749 s each on 16 vCPUs (AMD EPYC)."]}